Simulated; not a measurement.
{"conductor": "CoSi2 (fluorite)", "boundary": "Σ11 (113)[1-10] symmetric tilt boundary", "disorientation_deg": 50.5, "guest": "C as an interstitial", "series": ["The resistance that guests add to the Σ11 (113)[1-10] symmetric tilt boundary of CoSi2 (fluorite)", "The resistance that C adds to conductors' grain boundaries"], "method": "Landauer transmission at zero bias between two semi-infinite perfect crystals, from plane-wave PAW DFT in our DFT code, in r²SCAN, PBEsol and LAK (the meta-GGA of Lebeda, Aschebrock and Kümmel), all on one structure. The junction's potential comes from a slab of 182 atoms, with about 15 Å or more of each crystal, k-points that span 38 Å or more, a Gaussian smearing of 0.1 eV and no search for lower electronic states. Each crystal's potential comes from a bulk run of its own. The plane waves fade out smoothly around 510 eV in r²SCAN, 390 eV in PBEsol and 570 eV in LAK. The conductance per area, G, is averaged over the electrons' energies at 300 K, with the atoms at rest, and is summed over 418 inequivalent k-points in r²SCAN, which the program refined. With G₁ and G₂ the perfect crystals' ballistic conductances, the specific resistance is 1/G − (1/G₁ + 1/G₂)/2, a formula that takes the arriving electrons' directions to be randomised. 1 fΩ m² is 10⁻¹⁵ Ω m². Those sizes and methods are of the cell with 2.13 guests per nm². The clean boundary has the same cutoffs, in its own repeat.", "structure_found_by": "The clean boundary is flat, ordered and at 0 K. 2,272 trials on interatomic potentials, ranked by the learned potential PET-MAD, proposed its forms, at the crystal's own composition. r²SCAN relaxed the best in a periodic bicrystal, whose boundaries are about 12 Å apart, and this is the lowest that ended soundly, or the simplest that ties with it. It was then set between two perfect crystals at r²SCAN's lattice, which were held at the offset of that bicrystal's grains, and r²SCAN relaxed the 18 Å between them again, in a slab with about 7 Å or more of each. At 1.07 guests per nm², a learned potential proposed the guest's sites, r²SCAN relaxed 10 of them, and the lowest sound one was taken. Each denser cell starts from that site in a smaller repeat, with no new search, so it needn't be the lowest form at its coverage, and whether it would form wasn't calculated. Every cell was relaxed as a bicrystal with guests at one of its two boundaries, whose grains could part and slide, and then between perfect crystals as the clean one was. The guests are an ordered array, and not a random one. The dilute guest had no moment over 0.1 μB, so no cell has spin.", "tests": "On 15 ordered grain boundaries in 11 conductors, 25 Å of each crystal in the slab changed the resistance by at most 0.5%. Relaxing a region about 10 Å thicker around each of those boundaries changed its resistance by at most 2%. As a second code, SIESTA with TBtrans repeated 200 of our smaller ordered boundaries in PBEsol, on the same structures and by the same formula. Of those, 95 had a guest, and 183 were drawn at random. It gave no result on 2 more. Our DFT code's whole resistance differed from SIESTA's by a median 1.3%, and by at most 20%. In seven null tests, in which the guest was the host's own atom in a shaken supercell, the resistance came within 1.5% of the clean boundary's, and our margin for a real change is twice that. Without the refined run, what the guests add in the main method moved by a median 0.2% of the clean boundary's resistance, and by at most 3%, in 51 cells of 19 cases. A null test at copper's coherent twin was then 3.6% off, so without that run the margin is 7% at a boundary that reflects under a tenth.", "lab_check": "We found no usable measurement of what a known amount of an impurity adds to a boundary's resistance. On elemental metals' clean boundaries this method missed its lab check, as in earlier studies, since real polycrystals resisted up to several times as much.", "the_dilute_site": {"about": "In r²SCAN, PBEsol and RPBE, on r²SCAN's structures, scaled to each method's lattice, at a fixed length and at 0 K. A negative energy favours the boundary over the guest's lowest such site in the bulk. In 20 tests, twice the area moved such an energy by about 0.04 eV on average (3 to 6% of the mean size), and by 0.2 eV at most. The lab check above isn't of these energies.", "sort": "an added atom", "distance_from_the_boundary's_plane_A": 0.04}, "by_coverage": [{"guests_per_nm2": 1.07, "guests'_spacing_along_their_rows_and_between_those_A": [8.4, 11.1], "doubts": ["Some of these results are doubtful; see the notes after them."], "results": {"r²SCAN": {"specific_resistance_fOhm_m2": 2.11, "conductance_per_fOhm_m2": 0.2983, "perfect_crystal's_ballistic_conductance_per_fOhm_m2": 0.802, "percent_of_channels_reflected": 62.8, "program's_estimate_of_the_k_sum's_error_in_the_conductance_percent": 0.6}, "PBEsol": {"specific_resistance_fOhm_m2": 2.03, "conductance_per_fOhm_m2": 0.3063, "perfect_crystal's_ballistic_conductance_per_fOhm_m2": 0.811, "percent_of_channels_reflected": 62.2, "program's_estimate_of_the_k_sum's_error_in_the_conductance_percent": 0.6}, "LAK": {"specific_resistance_fOhm_m2": 2.16, "conductance_per_fOhm_m2": 0.2928, "perfect_crystal's_ballistic_conductance_per_fOhm_m2": 0.795, "percent_of_channels_reflected": 63.1, "program's_estimate_of_the_k_sum's_error_in_the_conductance_percent": 0.6}}, "clean_boundary's_specific_resistance_fOhm_m2": {"r²SCAN": 1.99, "PBEsol": 1.87, "LAK": 2.06}, "added_resistance_fOhm_m2": {"r²SCAN": 0.12, "PBEsol": 0.16, "LAK": 0.09}, "added_as_percent_of_the_clean": {"r²SCAN": 6, "PBEsol": 8, "LAK": 5}, "agreement": "All 3 methods with a value have it raise the resistance, by 5% to 8%.", "in_r²SCAN": {"guest's_neighbours_within_1.25_times_its_shortest_bonds_A": {"Si": [1.88, 1.9, 2.02], "Co": [2.1, 2.17]}, "widening_over_the_clean_boundary_A": 0.06, "grains'_slide_from_the_start_A": 0.02, "largest_change_in_a_distance_under_3.5_A_from_the_start_A": 0.02, "guest's_Bader_charge_e": "left out, as the program doubted its basins"}, "notes_on_the_results": {"doubts": ["In r²SCAN and PBEsol and LAK this cell or the clean one lacks the second, refined self-consistent run, so their difference is less sure."]}}, {"guests_per_nm2": 2.13, "guests'_spacing_along_their_rows_and_between_those_A": [6.5, 7.2], "doubts": ["Some of these results are doubtful; see the notes after them."], "results": {"r²SCAN": {"specific_resistance_fOhm_m2": 2.35, "conductance_per_fOhm_m2": 0.2779, "perfect_crystal's_ballistic_conductance_per_fOhm_m2": 0.802, "percent_of_channels_reflected": 65.4, "program's_estimate_of_the_k_sum's_error_in_the_conductance_percent": 0.7}, "PBEsol": {"specific_resistance_fOhm_m2": 2.32, "conductance_per_fOhm_m2": 0.2812, "perfect_crystal's_ballistic_conductance_per_fOhm_m2": 0.81, "percent_of_channels_reflected": 65.3, "program's_estimate_of_the_k_sum's_error_in_the_conductance_percent": 0.7}, "LAK": {"specific_resistance_fOhm_m2": 2.36, "conductance_per_fOhm_m2": 0.2766, "perfect_crystal's_ballistic_conductance_per_fOhm_m2": 0.796, "percent_of_channels_reflected": 65.2, "program's_estimate_of_the_k_sum's_error_in_the_conductance_percent": 0.6}}, "clean_boundary's_specific_resistance_fOhm_m2": {"r²SCAN": 1.99, "PBEsol": 1.87, "LAK": 2.06}, "added_resistance_fOhm_m2": {"r²SCAN": 0.37, "PBEsol": 0.45, "LAK": 0.3}, "added_as_percent_of_the_clean": {"r²SCAN": 18, "PBEsol": 24, "LAK": 14}, "agreement": "All 3 methods with a value have it raise the resistance, by 14% to 24%.", "in_r²SCAN": {"guest's_neighbours_within_1.25_times_its_shortest_bonds_A": {"Si": [1.88, 1.91, 2.01], "Co": [2.09, 2.15]}, "widening_over_the_clean_boundary_A": 0.12, "grains'_slide_from_the_start_A": 0.03, "largest_change_in_a_distance_under_3.5_A_from_the_start_A": 0.1, "guest's_Bader_charge_e": "left out, as the program doubted its basins"}, "notes_on_the_results": {"doubts": ["In r²SCAN and PBEsol and LAK this cell or the clean one lacks the second, refined self-consistent run, so their difference is less sure."]}}], "the_boundary": {"about": "In r²SCAN, for the clean boundary in the periodic bicrystal. A bond joins unlike atoms within 2.88 Å. An atom is disturbed if its neighbours lie, as a root mean square, over a tenth of the shortest bond from their places in either grain.", "lattice_constants_A": [5.316, 5.316, 5.316], "energy_J_m2": 1.024, "excess_volume_A3_per_A2": 0.06, "repeat's_area_A2": 46.9, "the_boundary's_plane_is": "no mirror or glide plane", "disturbed_atoms_per_nm2": 44.8, "net_bonds_missing_per_nm2": -2.1, "shortest_distances_A": {"bicrystal": {"Co–Co": 2.54, "Co–Si": 2.19, "Si–Si": 2.24}, "bulk": {"Co–Co": 3.76, "Co–Si": 2.3, "Si–Si": 2.66}}}, "structure_at_2.13_guests_per_nm2": {"guest's_place_among_the_atoms_between_counted_from_0": 34, "repeat_in_the_plane_A": [[7.5173, 0.0, 0.0], [1.8793, 6.233, 0.0]], "lower_crystal": {"fills_the_heights_below_A": 2.795, "vectors_A": [[-3.7587, 0.0, 0.0], [1.8793, -6.233, 0.0], [1.8793, -2.8332, 1.6027]], "atoms_A": [["Co", 1.881, 0.641, 0.391], ["Si", 1.881, 1.774, 2.394], ["Si", 1.881, 4.041, 6.401]]}, "atoms_between_A": [["Si", 3.762, 3.472, 3.198], ["Si", 7.519, 3.473, 3.199], ["Co", 7.518, 1.202, 3.591], ["Co", 3.762, 1.201, 3.592], ["Si", 5.644, 5.17, 4.001], ["Si", 1.883, 5.171, 4.002], ["Si", 5.642, 0.641, 4.792], ["Si", 1.88, 0.631, 4.775], ["Co", 3.768, 4.603, 5.215], ["Co", 7.521, 4.607, 5.216], ["Si", 7.51, 2.335, 5.589], ["Si", 3.767, 2.334, 5.589], ["Si", 1.886, 4.048, 6.411], ["Si", 5.645, 4.048, 6.426], ["Co", 1.877, 1.756, 6.77], ["Co", 5.64, 1.761, 6.807], ["Si", 3.771, 5.732, 7.205], ["Si", 7.526, 5.73, 7.208], ["Si", 3.752, 1.192, 7.969], ["Si", 7.522, 1.217, 8.007], ["Co", 1.906, 5.189, 8.467], ["Co", 5.641, 5.17, 8.507], ["Si", 1.885, 2.866, 8.711], ["Si", 5.622, 2.884, 8.768], ["Si", 7.53, 4.638, 9.565], ["Si", 3.793, 4.556, 9.601], ["Co", 7.532, 2.423, 10.054], ["Co", 3.719, 2.253, 10.053], ["Si", 0.028, 0.086, 10.486], ["Si", 5.642, 6.156, 10.518], ["Co", 1.915, 4.023, 10.782], ["Si", 5.644, 1.724, 10.976], ["Si", 1.85, 1.591, 11.034], ["Co", 7.772, 5.835, 11.999], ["C", 5.809, 5.115, 12.106], ["Co", 3.699, 5.511, 12.146], ["Si", 7.062, 3.549, 12.15], ["Si", 3.609, 3.181, 12.19], ["Si", 5.668, 1.561, 13.259], ["Si", 1.855, 1.478, 13.287], ["Si", 1.887, 6.117, 13.665], ["Si", 5.618, 6.055, 13.724], ["Co", 3.762, 2.117, 14.196], ["Co", 7.513, 2.273, 14.196], ["Si", 3.756, 4.426, 14.54], ["Si", 7.594, 4.473, 14.619], ["Si", 1.897, 2.782, 15.453], ["Si", 5.624, 2.753, 15.466], ["Co", 5.668, 5.03, 15.689], ["Co", 1.928, 5.072, 15.72], ["Si", 7.536, 1.094, 16.205], ["Si", 3.781, 1.059, 16.253], ["Si", 7.542, 5.601, 16.99], ["Si", 3.797, 5.607, 16.982], ["Co", 1.9, 1.644, 17.419], ["Co", 5.659, 1.628, 17.431], ["Si", 5.664, 3.922, 17.776], ["Si", 1.906, 3.932, 17.778], ["Si", 7.54, 2.21, 18.615], ["Si", 3.78, 2.215, 18.618], ["Co", 3.787, 4.483, 18.984], ["Co", 7.542, 4.479, 18.99], ["Si", 5.664, 0.509, 19.427], ["Si", 1.901, 0.514, 19.418], ["Si", 5.663, 5.051, 20.199], ["Si", 1.906, 5.049, 20.197], ["Co", 7.543, 1.081, 20.617], ["Co", 3.781, 1.082, 20.614], ["Si", 3.784, 3.354, 21.006], ["Si", 7.542, 3.352, 21.006]], "upper_crystal": {"fills_the_heights_above_A": 21.409, "vectors_A": [[3.7587, 0.0, 0.0], [-1.8793, 6.233, 0.0], [-1.8793, 2.8332, 1.6027]], "atoms_A": [["Co", 7.542, 5.623, 12.594], ["Si", 7.542, 4.49, 14.598], ["Si", 7.542, 2.223, 18.604]]}}, "run_times": ["r²SCAN relaxation between two leads, in our DFT code (121 atoms): 16 s on one H200.", "r²SCAN relaxation of a bicrystal and its third vector, in our DFT code, 4 runs (90 to 181 atoms): 9 to 14 s each on one H200.", "r²SCAN relaxation between two leads, in our DFT code, 2 runs (122 to 243 atoms): 238 to 325 s each on 32 vCPUs (AMD EPYC, Intel Xeon).", "r²SCAN transmission in our DFT code (363 atoms): 395 s on one H100.", "PBEsol transmission in our DFT code (363 atoms): 312 s on one H100.", "LAK transmission in our DFT code (363 atoms): 436 s on one H100.", "r²SCAN transmission in our DFT code, 2 runs (181 to 182 atoms): 1,387 to 3,146 s each on 32 vCPUs (AMD EPYC, Intel Xeon).", "PBEsol transmission in our DFT code, 2 runs (181 to 182 atoms): 3,198 to 5,811 s each on 32 vCPUs (Intel Xeon).", "LAK transmission in our DFT code, 2 runs (181 to 182 atoms): 1,765 to 3,809 s each on 32 vCPUs (AMD EPYC)."]}